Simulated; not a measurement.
{"material": "amorphous Sn₀.₇Al₀.₃O₁.₈₅ on Si", "family": "amorphous insulators on silicon, germanium and other cubic channels", "design": {"channel": "Si", "host": "Sn", "guest": "Al", "share": 0.3, "nitrogen": 0}, "what": "one cell of amorphous Sn₀.₇Al₀.₃O₁.₈₅", "formula": "Al12Sn28O74", "method": "Quenched from the melt with the learned potential PET-MAD, which also gave the vibrations, and relaxed with its cell in r²SCAN (our DFT code). The gap with vibrations is from one snapshot, so its difference from the gap at rest is noisy. A gap is at Γ. It passes over one filled level for every 20 anions, and up to as many empty ones that are spread over fewer than ten atoms. The optical permittivity is from r²SCAN in VASP.", "check_against_measurements": {"summary": "This method failed its check, against internal photoemission from one group on 12 channels and photoemission from seven groups on silicon. Between channels, a change in the insulator's conduction edge over the channel's valence edge was 0.68 eV off (root mean square), where 0.5 was allowed and predicting no change gives 0.70. A change of insulator was 0.69 eV off for electrons, against 0.64, and 0.87 for holes, against 0.92. Without silica, both were about twice as far off as predicting no change. Against internal photoemission, the conduction edges of insulators other than silica lay 0.5 eV too low on silicon, on average, and 0.5 eV too high on germanium. Barriers for holes were 0.7 eV too high on average, and Al₂O₃'s and HfO₂'s on silicon 0.9 to 2.3 eV too high. Nine of the alloy channels weren't compared, SiGe among them. The channel's gap, which the barrier for electrons subtracts, is unchecked, as are the density, the permittivity and the bonds.", "properties": {}}, "caveats": ["By our own rule, a cell is partly crystallised if its cations' strongest Bragg peak is over half a perfect crystal's. Glassy ones have 0.15 to 0.4 of it, and some lie between.", "The hybrid's gaps of these glasses can miss those of real films by about 2 eV either way. Silica's is 9.9 eV against a measured 8.9 (Afanas'ev and Stesmans, 2000)."], "quench_ps": 14.4, "partly_crystallised": false, "density_g_cm3": 5.325, "optical_permittivity_zz": 3.597, "gap_ev": {"r2scan": 1.945, "hse06": 3.0, "dielectric_dependent_pbe0": 4.011, "dielectric_dependent_pbe0_with_vibrations": 3.812}, "cations": {"Al": {"anions_around": 4.833, "median_bond_angstrom": 1.822}, "Sn": {"anions_around": 5.571, "median_bond_angstrom": 2.059}}, "largest_force_left_ev_angstrom": 0.015, "structure_from_learned_potential": {"lattice_angstrom": [[11.504, 0.0, 0.0], [0.0, 11.504, 0.0], [0.0, 0.0, 11.504]], "sites_fractional": [["O", 0.0468, 0.9898, 0.6043], ["O", 0.7626, 0.7361, 0.2471], ["O", 0.5537, 0.0816, 0.7039], ["Sn", 0.1545, 0.0977, 0.1872], ["O", 0.1591, 0.886, 0.8408], ["Sn", 0.3404, 0.8312, 0.8279], ["Sn", 0.4401, 0.9959, 0.3534], ["O", 0.0148, 0.5122, 0.9915], ["Sn", 0.5971, 0.7918, 0.2723], ["O", 0.3055, 0.4308, 0.7043], ["O", 0.4105, 0.0811, 0.5005], ["O", 0.7103, 0.5155, 0.1382], ["O", 0.2932, 0.7657, 0.989], ["O", 0.913, 0.9004, 0.9018], ["O", 0.6563, 0.4025, 0.3143], ["Sn", 0.4133, 0.2208, 0.1982], ["Al", 0.494, 0.2135, 0.4652], ["Sn", 0.1649, 0.0304, 0.7358], ["O", 0.0805, 0.4041, 0.285], ["Sn", 0.7334, 0.3373, 0.1507], ["O", 0.2519, 0.167, 0.6647], ["Al", 0.9511, 0.3069, 0.2853], ["Al", 0.8075, 0.9813, 0.8384], ["Sn", 0.0638, 0.2133, 0.9318], ["O", 0.785, 0.7624, 0.6755], ["O", 0.7309, 0.1071, 0.8983], ["O", 0.9266, 0.9284, 0.1953], ["O", 0.6924, 0.3723, 0.5754], ["Sn", 0.3967, 0.5555, 0.7964], ["O", 0.9862, 0.7137, 0.6136], ["O", 0.4655, 0.2553, 0.6214], ["O", 0.5161, 0.7483, 0.1209], ["Al", 0.4006, 0.1056, 0.6524], ["O", 0.5873, 0.6215, 0.3312], ["O", 0.3401, 0.3758, 0.2352], ["O", 0.0435, 0.7532, 0.0577], ["Sn", 0.152, 0.6309, 0.9774], ["O", 0.3313, 0.5647, 0.382], ["Al", 0.4011, 0.3938, 0.5814], ["O", 0.2147, 0.1208, 0.8846], ["O", 0.1818, 0.5322, 0.1274], ["Al", 0.6314, 0.448, 0.6885], ["O", 0.9197, 0.3088, 0.8969], ["O", 0.2948, 0.6881, 0.7338], ["O", 0.2662, 0.3429, 0.505], ["Sn", 0.7664, 0.5574, 0.3119], ["Sn", 0.7471, 0.2854, 0.4292], ["Al", 0.9998, 0.4554, 0.8475], ["Al", 0.3169, 0.1881, 0.9722], ["O", 0.5604, 0.2831, 0.1198], ["O", 0.925, 0.5847, 0.2185], ["O", 0.7023, 0.5728, 0.7288], ["Sn", 0.5383, 0.3284, 0.9474], ["O", 0.094, 0.6018, 0.8086], ["Sn", 0.908, 0.8685, 0.5993], ["Sn", 0.1687, 0.3292, 0.6562], ["O", 0.2081, 0.7886, 0.5432], ["O", 0.9172, 0.4751, 0.7215], ["O", 0.8313, 0.9964, 0.6857], ["O", 0.4623, 0.1785, 0.8924], ["O", 0.6722, 0.9021, 0.8432], ["O", 0.373, 0.0979, 0.0822], ["O", 0.4902, 0.7179, 0.8121], ["O", 0.5627, 0.8847, 0.4101], ["Sn", 0.9417, 0.758, 0.217], ["Al", 0.7789, 0.258, 0.8559], ["O", 0.5111, 0.9497, 0.1946], ["O", 0.5328, 0.5007, 0.9066], ["O", 0.3372, 0.969, 0.7159], ["O", 0.4433, 0.9299, 0.9359], ["O", 0.1812, 0.2375, 0.0712], ["Sn", 0.1971, 0.4604, 0.3955], ["O", 0.7889, 0.2136, 0.7055], ["Al", 0.0233, 0.4823, 0.147], ["O", 0.6391, 0.1728, 0.5042], ["Sn", 0.5647, 0.0379, 0.8695], ["O", 0.3671, 0.334, 0.0043], ["O", 0.626, 0.321, 0.7836], ["Sn", 0.4746, 0.4877, 0.3124], ["O", 0.7941, 0.2184, 0.2665], ["O", 0.8878, 0.8844, 0.4313], ["O", 0.2952, 0.1219, 0.2899], ["O", 0.1198, 0.3524, 0.8257], ["O", 0.9155, 0.3646, 0.1467], ["Sn", 0.9304, 0.1412, 0.6333], ["O", 0.8707, 0.1391, 0.4658], ["O", 0.5159, 0.1599, 0.321], ["Sn", 0.9369, 0.0263, 0.3443], ["O", 0.8726, 0.3975, 0.3864], ["Sn", 0.056, 0.9153, 0.9906], ["O", 0.025, 0.0794, 0.0443], ["O", 0.0286, 0.2715, 0.5825], ["O", 0.0194, 0.1691, 0.2757], ["O", 0.1992, 0.945, 0.1042], ["O", 0.0797, 0.72, 0.3149], ["Sn", 0.5881, 0.6044, 0.0491], ["Sn", 0.1473, 0.6578, 0.6446], ["Sn", 0.8489, 0.5952, 0.6264], ["Al", 0.635, 0.2169, 0.6553], ["O", 0.8005, 0.6196, 0.4677], ["Al", 0.3183, 0.4607, 0.088], ["O", 0.0137, 0.1134, 0.7909], ["O", 0.3018, 0.54, 0.9434], ["O", 0.3304, 0.8634, 0.2966], ["O", 0.475, 0.3696, 0.4424], ["O", 0.1253, 0.514, 0.5511], ["O", 0.4578, 0.522, 0.1355], ["Sn", 0.374, 0.8899, 0.1008], ["Sn", 0.1818, 0.8337, 0.3828], ["O", 0.7131, 0.3312, 0.9773], ["O", 0.7082, 0.682, 0.9581], ["Sn", 0.6663, 0.7312, 0.8021], ["O", 0.1109, 0.9849, 0.3413], ["O", 0.4935, 0.5021, 0.6536]]}, "structure_after_r2scan": {"lattice_angstrom": [[11.393, 0.163, -0.073], [0.163, 11.523, -0.005], [-0.073, -0.005, 11.479]], "sites_fractional": [["O", 0.041, 0.984, 0.6056], ["O", 0.7607, 0.7404, 0.2387], ["O", 0.5491, 0.0716, 0.7086], ["Sn", 0.1565, 0.0973, 0.1856], ["O", 0.1584, 0.8877, 0.8413], ["Sn", 0.3379, 0.828, 0.8273], ["Sn", 0.4377, 0.9987, 0.3519], ["O", 0.0162, 0.511, 0.9895], ["Sn", 0.5965, 0.7944, 0.2751], ["O", 0.3025, 0.4304, 0.7047], ["O", 0.4165, 0.0826, 0.5012], ["O", 0.7104, 0.5145, 0.1373], ["O", 0.2921, 0.7623, 0.9885], ["O", 0.9121, 0.897, 0.9009], ["O", 0.6569, 0.408, 0.3172], ["Sn", 0.4166, 0.2227, 0.1999], ["Al", 0.4948, 0.2165, 0.4677], ["Sn", 0.1625, 0.0294, 0.7341], ["O", 0.0849, 0.4016, 0.2807], ["Sn", 0.7354, 0.3379, 0.1508], ["O", 0.2462, 0.1648, 0.6617], ["Al", 0.9555, 0.3078, 0.2833], ["Al", 0.8047, 0.9787, 0.8362], ["Sn", 0.0627, 0.2137, 0.9296], ["O", 0.7646, 0.7578, 0.6614], ["O", 0.7275, 0.1071, 0.8934], ["O", 0.9271, 0.9306, 0.1944], ["O", 0.7257, 0.424, 0.5681], ["Sn", 0.3938, 0.5539, 0.7969], ["O", 0.9753, 0.7084, 0.6206], ["O", 0.4621, 0.251, 0.6262], ["O", 0.5085, 0.7457, 0.1256], ["Al", 0.3954, 0.1021, 0.6516], ["O", 0.5893, 0.6261, 0.3338], ["O", 0.3423, 0.378, 0.2403], ["O", 0.0444, 0.7556, 0.0587], ["Sn", 0.1508, 0.6313, 0.9779], ["O", 0.3321, 0.5686, 0.3821], ["Al", 0.3998, 0.3924, 0.5855], ["O", 0.2162, 0.1203, 0.8837], ["O", 0.1828, 0.5341, 0.1296], ["Al", 0.6367, 0.4493, 0.6892], ["O", 0.9181, 0.3123, 0.8927], ["O", 0.2907, 0.6864, 0.7329], ["O", 0.2677, 0.3403, 0.5029], ["Sn", 0.7706, 0.5614, 0.3075], ["Sn", 0.7552, 0.3008, 0.4366], ["Al", 0.0023, 0.4575, 0.8441], ["Al", 0.3154, 0.1899, 0.9738], ["O", 0.5643, 0.2823, 0.1228], ["O", 0.9263, 0.5867, 0.2134], ["O", 0.7087, 0.5671, 0.7447], ["Sn", 0.5373, 0.3266, 0.95], ["O", 0.094, 0.6013, 0.8101], ["Sn", 0.8948, 0.8604, 0.5951], ["Sn", 0.163, 0.3311, 0.6505], ["O", 0.2014, 0.7826, 0.5448], ["O", 0.9313, 0.4757, 0.7107], ["O", 0.8239, 0.9926, 0.6834], ["O", 0.4626, 0.1802, 0.8913], ["O", 0.6712, 0.8996, 0.8466], ["O", 0.3796, 0.1028, 0.083], ["O", 0.4887, 0.715, 0.8139], ["O", 0.5622, 0.8868, 0.4134], ["Sn", 0.9413, 0.7597, 0.2159], ["Al", 0.7793, 0.2576, 0.8537], ["O", 0.5109, 0.949, 0.1945], ["O", 0.5314, 0.4973, 0.9094], ["O", 0.3356, 0.9645, 0.713], ["O", 0.4379, 0.9279, 0.9385], ["O", 0.1799, 0.2371, 0.071], ["Sn", 0.2023, 0.4604, 0.39], ["O", 0.7862, 0.2134, 0.7023], ["Al", 0.0248, 0.4811, 0.1444], ["O", 0.6438, 0.1995, 0.5156], ["Sn", 0.5602, 0.0331, 0.8775], ["O", 0.3665, 0.3338, 0.009], ["O", 0.6255, 0.3202, 0.7781], ["Sn", 0.4801, 0.4909, 0.3171], ["O", 0.7983, 0.2257, 0.2714], ["O", 0.8855, 0.887, 0.4273], ["O", 0.2982, 0.1214, 0.2898], ["O", 0.1209, 0.3488, 0.8231], ["O", 0.9179, 0.3636, 0.1432], ["Sn", 0.9286, 0.1345, 0.6316], ["O", 0.8675, 0.1389, 0.4649], ["O", 0.5203, 0.1601, 0.3253], ["Sn", 0.9399, 0.0272, 0.3445], ["O", 0.8798, 0.4048, 0.3822], ["Sn", 0.0557, 0.9164, 0.9906], ["O", 0.0236, 0.081, 0.0425], ["O", 0.0239, 0.2653, 0.581], ["O", 0.0231, 0.1683, 0.2777], ["O", 0.2034, 0.946, 0.1027], ["O", 0.0826, 0.7175, 0.3124], ["Sn", 0.5843, 0.6045, 0.0486], ["Sn", 0.1396, 0.6538, 0.6448], ["Sn", 0.8367, 0.58, 0.6142], ["Al", 0.6271, 0.1997, 0.669], ["O", 0.8166, 0.6341, 0.4549], ["Al", 0.32, 0.4623, 0.0907], ["O", 0.009, 0.1105, 0.7927], ["O", 0.3023, 0.5388, 0.945], ["O", 0.3336, 0.86, 0.2983], ["O", 0.4787, 0.3734, 0.4494], ["O", 0.1261, 0.5119, 0.546], ["O", 0.4597, 0.5205, 0.139], ["Sn", 0.3746, 0.8802, 0.1025], ["Sn", 0.1853, 0.8274, 0.3832], ["O", 0.7128, 0.3273, 0.9767], ["O", 0.7021, 0.6868, 0.9636], ["Sn", 0.6663, 0.729, 0.8025], ["O", 0.1147, 0.9813, 0.3423], ["O", 0.4939, 0.499, 0.6565]]}, "run_times": ["r²SCAN and HSE06 on the channel's crystal in our DFT code (8 atoms): 26 s on 16 vCPUs (Intel Xeon).", "melt, quench and vibrations of the glass with PET-MAD, 6 runs (114 atoms): 1,437 to 2,734 s each on 4 vCPUs (AMD EPYC, Intel Xeon).", "r²SCAN relaxation of the glass in our DFT code, 6 runs (114 atoms): 235 to 470 s each on 16 vCPUs (AMD EPYC, Intel Xeon).", "levels of the glass in our DFT code, once with HSE06 and twice with dielectric-dependent PBE0, 6 runs (114 atoms): 297 to 503 s each on 16 vCPUs (AMD EPYC, Intel Xeon).", "melt and quench of the insulator on the channel with PET-MAD, 10 runs (235 atoms): 622 to 3,189 s each on 16 vCPUs (AMD EPYC, Intel Xeon).", "r²SCAN relaxation of the stack in our DFT code, 10 runs (235 atoms): 167 to 335 s each on 16 vCPUs (AMD EPYC, Intel Xeon)."]}